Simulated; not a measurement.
{"formula": "VMoAl", "space_group": "Cmcm", "property": "electric field gradients and quadrupole couplings", "method": {"name": "r²SCAN", "program": "dft", "known_error": "In our tests on 74 crystals, 83 quadrupole couplings of various elements lay typically 10% from the measured ones, and within 25% four times in five, though small ones can be far off."}, "notes": ["The gradients are for atoms at rest. Vzz is the tensor's principal value of largest size. A coupling is the size of eQVzz/h, for the isotope's tabulated quadrupole moment Q (Stone, IAEA, INDC(NDS)-0833, 2021)."], "caution": "Some of these results are doubtful; see the notes after them.", "structure": {"cell": {"a": 4.298, "b": 9.35, "c": 4.331}, "sites": [["V", "4c", 0, 0.2492, 0.25], ["Mo", "4c", 0, 0.5944, 0.25], ["Al", "4c", 0, 0.9132, 0.25]], "relaxed_in": "r²SCAN", "starting_structure": "a calculated one from the Alexandria database"}, "values": {"sites": {"V": {"Vzz_1e21_V_per_m2": 2.18, "asymmetry": 0.51, "isotope": "51V", "quadrupole_coupling_size_MHz": 2.73, "highest_NQR_line_MHz": 0.57}, "Mo": {"Vzz_1e21_V_per_m2": -4.18, "asymmetry": 0.94, "isotope": "95Mo", "quadrupole_coupling_size_MHz": 2.22, "highest_NQR_line_MHz": 0.593}, "Al": {"Vzz_1e21_V_per_m2": -0.68, "asymmetry": 0.47, "Vzz_axis": "along a", "isotope": "27Al", "quadrupole_coupling_size_MHz": 2.41, "highest_NQR_line_MHz": 0.695}}}, "ground_state": {"method": "r²SCAN", "program": "dft", "energy_above_hull_meV_per_atom": 56, "magnetic_order": "none"}, "notes_on_the_results": {"notes": ["By Löwdin's projections, Al's p orbital along the axis of Vzz holds 0.86 electrons, and the two across it 0.81 each on average. These counts move charge from anions to cations, so they compare only between sites with like neighbours, and to about 0.03 electron. In our tests an imbalance of under 0.2 electron followed the gradient poorly.", "At V and Mo, a coarser mesh of k-points may change the gradient by up to a quarter, or by 0.04 × 10²¹ V/m² where it is small.", "Where the asymmetry is near 1, Vzz's sign and axis say little."]}, "run_times": {"this_property": ["r²SCAN single point with electric field gradients (6 atoms, 4,800 k-points): 20 s on 16 vCPUs (Intel Xeon).", "r²SCAN single point with electric field gradients (6 atoms, 2,160 k-points): 20 s on 4 vCPUs (Intel Xeon).", "r²SCAN single point (6 atoms, 1,120 k-points): 11 s on 4 vCPUs (AMD EPYC).", "Together these used 7.4 vCPU-minutes."]}}